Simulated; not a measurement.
{"formula": "CaBi2O6", "space_group": "P-31m", "property": "dielectric response", "method": {"name": "r²SCAN perturbation theory, at 0 K", "program": "dft", "known_error": "In our tests of r²SCAN on salts of Pb or Bi, without spin–orbit coupling, the static permittivity was typically 17% from the measured one and up to 68% (12 crystals), and no electronic permittivity under 10 was compared with a measurement."}, "notes": ["The indices and the reflectance, at normal incidence, hold well below the gap and above the vibrations, and the polarisability is by Clausius and Mossotti's relation. A single permittivity is a mean over directions, and the single index and the reflectance follow from the mean electronic permittivity. The principal indices are listed lowest first, and the birefringence is their spread.", "Tensors have x along a and y in the plane of a and b, and a Born tensor is that of the atom at its site's listed position, with a row for each direction of the field.", "The listed frequencies are harmonic, at Γ and transverse, with each degenerate set given once. Stability away from Γ wasn't calculated.", "The remaining notes are on the crystal's structure and ground state.", "The gap in r²SCAN is typically 20 to 30% too narrow, by our tests."], "caution": "Some of these results are doubtful; see the notes after them.", "values": {"static_permittivity": 11.2, "electronic_permittivity": 4.28, "ionic_permittivity": 6.94, "refractive_index": 2.07, "principal_refractive_indices": [1.857, 2.169, 2.169], "birefringence": 0.312, "reflectance_below_the_gap": 0.121, "electronic_polarisability_Å3_per_formula_unit": 16.5, "static_permittivity_tensor": [[12.7, 0, 0], [0, 12.7, 0], [0, 0, 8.23]], "electronic_permittivity_tensor": [[4.7, 0, 0], [0, 4.7, 0], [0, 0, 3.45]], "born_charges_e": [{"site": "Ca", "mean": 2.71, "tensor": [[2.52, 0, 0], [0, 2.52, 0], [0, 0, 3.09]]}, {"site": "Bi", "mean": 4.45, "tensor": [[5.33, 0, 0], [0, 5.33, 0], [0, 0, 2.69]]}, {"site": "O", "mean": -1.94, "tensor": [[-1.7, 0, -0.31], [0, -2.7, 0], [-0.51, 0, -1.41]]}], "infrared_active_frequencies_cm-1": [165, 186, 238, 245, 443, 482, 492], "permittivity_that_each_adds": [1.0, 0.46, 0.12, 2.88, 2.01, 0.47, 0.0], "other_optical_frequencies_cm-1": [74, 192, 227, 297, 438, 484, 564, 566, 578], "highest_polar_longitudinal_frequency_cm-1": 595}, "structure": {"cell": {"a": 5.534, "c": 5}, "sites": [["Ca", "1a", 0, 0, 0], ["Bi", "2d", "1/3", "2/3", 0.5], ["O", "6k", 0.36, 0, 0.2713]], "relaxed_in": "r²SCAN", "starting_structure": "a calculated one from the Open Quantum Materials Database"}, "ground_state": {"method": "r²SCAN", "program": "dft", "energy_above_hull_meV_per_atom": 28, "magnetic_order": "none"}, "notes_on_the_results": {"notes": ["The k-mesh may be coarse for the vibrations. It wasn't refined further, since a small error in their forces would change the static permittivity by under 4%.", "Of the 6.94 that the ions add to the mean permittivity, 2.88 comes from the vibration at 245 cm⁻¹ (kinetic energy 92% O), 2.01 from that at 443 cm⁻¹ (91% O) and 1.00 from that at 165 cm⁻¹ (52% O and 48% Ca). The polar vibrations' mean frequency, weighted by what each adds and taken over inverse squares, is 248 cm⁻¹.", "The lowest optical vibration's kinetic energy is 96% Bi, and the highest one's 100% O.", "The structure's symmetry forbids piezoelectricity.", "The remaining notes are on the crystal's structure and ground state.", "Learned potentials relaxed some other structures of this formula and put them higher, and DFT didn't calculate them, so one may still be lower."]}, "run_times": {"this_property": ["r²SCAN DFPT Γ-point phonons, permittivity and Born charges with their ground state (9 atoms, 150 k-points, further k-points of its own for the field's response): 21 s on 16 vCPUs (AMD EPYC)."]}}